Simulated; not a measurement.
{"formula": "NdBi2O4I", "space_group": "P4/mmm", "property": "point defect", "of": {"defect": "Zr on Nd's site"}, "method": {"name": "r²SCAN supercell at one k-point, searched from several starting structures in PBEsol, corrected for its size, and set against HSE06's band edges", "program": "VASP 6.6.1, with our DFT code for the band edges and the permittivity, and pydefect 0.10.1 for the correction"}, "notes": ["Charges from +1 to −1 were calculated, in a supercell of 64 atoms whose images lie 11.3 Å apart. There, at one mean-value k-point, away from Γ, VASP relaxed nine defect structures with PBEsol, and then, with r²SCAN, the best at each charge that the defect held. A relaxation stops, often at its first step in the second functional, once it is predicted to gain under 4 meV more in the first or 8 meV in the second, and that gain is counted. One that runs out of steps may have up to 50 meV left. The size correction (after Kumagai and Oba) uses a static permittivity of 17 to 37 by axis.", "The competing phases have Nd only as trivalent, so a real phase with another valence could raise the defect's least cost.", "Only the nearest neighbours are listed, so longer bonds may be left out.", "The remaining notes are on the crystal's structure and ground state.", "Nd is calculated as trivalent, with its 4f electrons held in the core, so their moment and levels are left out. Its PAW file is pslibrary's, regenerated with an added f projector that was set by agreement with VASP.", "The gap in r²SCAN is typically 20 to 30% too narrow, by our tests.", "With spin–orbit coupling a gap in r²SCAN is usually too narrow, so it needn't be nearer the real one than the gap without.", "The ground state's values with spin–orbit coupling are our DFT code's without it, plus the changes that VASP finds in r²SCAN, since our DFT code can't add it with our PAW files that hold 4f electrons in the core."], "caution": "Some of these results are doubtful; see the notes after them.", "structure": {"cell": {"a": 3.978, "c": 9.744}, "sites": [["Nd", "1a", 0, 0, 0], ["Bi", "2h", 0.5, 0.5, 0.2587], ["O", "4i", 0, 0.5, 0.1499], ["I", "1b", 0, 0, 0.5]], "relaxed_in": "r²SCAN", "starting_structure": "a measured one from the Crystallography Open Database"}, "values": {"host_band_gap_eV": 2.04, "stable_charges": [1, 0], "further_charges_may_be_stable": true, "transition_levels": [{"charges": "+1/0", "above_valence_band_eV": 2.04, "below_conduction_band_eV": 0.0, "kind": "shallow donor"}], "formation_energy_with_fermi_level_at_valence_band_top_eV": {"+1": -1.09, "0": 0.94}, "formation_energy_with_fermi_level_in_mid_gap_eV": -0.07, "growth_for_these_energies": {"favours_the_defect": "most", "chemical_potentials_from_elements_at_0_K_eV": {"Zr": -6.79, "Nd": -6.37}, "in_equilibrium_with": ["elemental Bi", "I₂ gas at 1000 K and 1 bar", "solid ZrO₂ from the Materials Project", "solid Bi₃O₄I (structure by analogy)"]}}, "ground_state": {"method": "r²SCAN", "program": "our DFT code", "energy_above_hull_meV_per_atom": 0, "magnetic_order_without_4f_moments": "none"}, "notes_on_the_results": {"notes": ["Aligned by the mean electrostatic potential, HSE06's valence-band top lies 0.35 eV below r²SCAN's, and its conduction-band bottom 0.09 eV above r²SCAN's, whose gap is 1.60 eV with the supercell's settings. These values leave out spin–orbit coupling, which narrows the ground state's gap by 0.34 eV. The 4f electrons of Nd are held in the core, so any band edge, level or trapping that they would bring is left out. Unless it is said below, a deep level stays put while those edges move, so its depth changes by that edge's shift.", "The level (+1/0) is shallow: no deeper state of its electron was found by a search that began in PBEsol, and a hydrogen-like model with a calculated band mass of 0.24 free-electron masses binds it by under 0.01 eV.", "At a charge of +1, it has 8 O at 2.28 Å, where Nd had 8 O at 2.47 Å.", "Where Zr has a partly filled d or f shell, its levels are less sure, since r²SCAN misplaces such a shell. At a charge of −1 the extra electrons spread widely from each of the search's usual starting structures that settled in PBEsol, whose conduction band lies too low. So three distorted starting structures were relaxed again at a k-point where that band lies 0.63 eV higher. None gave a settled structure with those electrons localised in the gap. A DX centre isn't ruled out.", "I₂ and O₂ are taken as no richer than at 1000 K and 1 bar, and all else is at 0 K. With the Fermi level less than 1.09 eV above the valence-band top its energy is below zero, so it would form until it had pushed the Fermi level back.", "The remaining notes are on the crystal's structure and ground state.", "The ground state's band edges weren't searched for again with spin–orbit coupling, so its gap with that may be too wide."], "on_the_method": {"known_error": "Twenty donors' levels were 0.15 eV from measured ones on average, but the seven deeper than 0.1 eV were 0.4 off and the worst 1.4; formation energies were 0.5 eV off for Schottky and Frenkel pairs, nearly all in halides, and a like calculation of neutral oxygen vacancies was 0.8 eV off."}}, "run_times": {"this_property": ["Our DFT code, r²SCAN single point, 2 runs (8 atoms): 6 s (64 k-points) and 10 s (256 k-points) on 4 vCPUs (Intel Xeon).", "Our DFT code, HSE06 single point with band energies (8 atoms, 64 k-points, bands at 1 k-point): 30 s on 16 vCPUs (Intel Xeon).", "Our DFT code, r²SCAN single point with band energies (8 atoms, 150 k-points, bands at 4 k-points): 7 s on 4 vCPUs (Intel Xeon).", "Our DFT code, r²SCAN DFPT Γ-point phonons, permittivity and Born charges with their ground state (8 atoms, 100 k-points, 400-point k-mesh for the field's response in a reduced basis, 864-point k-mesh for the sum of the electric susceptibility): 2.0 min on 16 vCPUs (AMD EPYC).", "pydefect, finite-size charge corrections, 8 runs: 2 to 3 s each on 4 vCPUs, summing to 19 s.", "Its runs, timed or not, include those on the perfect crystal, and any on an element, but not those behind its hull of competing phases."]}}